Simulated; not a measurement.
{"formula": "C2H10ClN2O2P", "space_group": "P2_1", "property": "effective masses", "method": {"name": "r²SCAN+rVV10 without spin–orbit coupling or phonons, as the bare bands' conductivity masses, averaged over each edge's carriers at 300 K", "program": "The DFT code and BoltzTraP2 26.3.1"}, "notes": ["A carrier's mass is the harmonic mean over directions.", "The distance to the next band is the least at one k-point, among the states within 0.1 eV of the edge.", "Values are capped at 50 mₑ. A heavier mass is only rough, and the interpolation's noise can make it far too light.", "The remaining notes are on the crystal's structure and ground state.", "In a crystal of molecules, the gap in r²SCAN+rVV10 was typically 35 to 45% narrower than by G₀W₀ in our tests."], "caution": "Some of these results are doubtful; see the notes after them.", "structure": {"cell": {"a": 4.925, "b": 7.549, "c": 8.3, "beta": 94.92}, "sites": [["C", "2a", 0.1198, 0, 0.2765], ["C", "2a", 0.1798, 0.3788, 0.2945], ["H", "2a", -0.0322, 0.8968, 0.2889], ["H", "2a", 0.051, 0.5555, 0.1167], ["H", "2a", 0.1105, 0.0415, 0.1505], ["H", "2a", 0.154, 0.0452, 0.7299], ["H", "2a", 0.1685, 0.8838, 0.8735], ["H", "2a", 0.2747, 0.4757, 0.3792], ["H", "2a", 0.3344, 0.3345, 0.2167], ["H", "2a", 0.3869, 0.8454, 0.4245], ["H", "2a", 0.4489, 0.8437, 0.2296], ["H", "2a", 0.4631, 0.5237, 0.6533], ["P", "2a", 0.0513, 0.19, 0.4042], ["O", "2a", 0.2206, 0.1704, 0.5629], ["O", "2a", 0.2536, 0.7087, 0.5938], ["N", "2a", 0.0411, 0.9708, 0.8062], ["N", "2a", 0.3929, 0.9239, 0.3226], ["Cl", "2a", 0.4002, 0.6797, 0.0141]], "relaxed_in": "r²SCAN+rVV10", "starting_structure": "a measured one from the Crystallography Open Database"}, "values": {"electron_mass_mₑ": 1.5, "electron_masses_by_direction_mₑ": {"at 7° from [10−1]": 0.74, "along b": 2.6, "at 21° from [101]": 5.0}, "electron_density_of_states_mass_mₑ": 2.5, "effective_density_of_conduction_states_at_300_K_per_cm3": 1e+20, "conduction_bottom_at": "Γ", "distance_to_the_next_conduction_band_eV": 0.39, "hole_mass_mₑ": 4.2, "hole_masses_by_direction_mₑ": {"along b": 1.5, "at 8° from a": 43, "at 8° from the normal to the ab plane": "over 50"}, "hole_density_of_states_mass_mₑ": 9.6, "effective_density_of_valence_states_at_300_K_per_cm3": 7.5e+20, "valence_top_at": "Γ", "distance_to_the_next_valence_band_eV": 0.09}, "ground_state": {"method": "r²SCAN+rVV10", "program": "dft", "energy_above_hull_meV_per_atom": 89, "magnetic_order": "none"}, "notes_on_the_results": {"notes": ["Holes, whose edge lies at Γ: 1.46 mₑ along b, 42.7 at 8° from a and 140 at 8° from the normal to the ab plane, with a harmonic mean of 4.20. Their density-of-states mass, with all bands and valleys, is 9.63 mₑ. At the edge's own wavevector, the next band lies 0.29 eV lower. Among the states within 0.1 eV of the edge, that vertical distance falls to about 0.09 eV."], "on_the_method": {"known_error": "We have no test on crystals of molecules or on bands as narrow as its holes', whose masses depend strongly on the functional, and whose real carriers often hop as small polarons."}}, "run_times": {"this_property": ["r²SCAN+rVV10 single point with band energies, 7 runs (36 atoms, 36 k-points): from 7 s (bands at 5 k-points) to 28 s (bands at 282 k-points) on 16 vCPUs, summing to 2.2 min.", "BoltzTraP2, band interpolation and Boltzmann transport (36 atoms, 8 bands, 577 irreducible k-points): 18 s on 4 vCPUs (AMD EPYC).", "Together these used 37 vCPU-minutes."]}}